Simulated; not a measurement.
{"formula": "Sr6YMn(BO3)6", "space_group": "P-1", "property": "vacancy", "of": {"defect": "Sr vacancy", "site": ["Sr", "2i", 0.2703, 0.6494, 0.1625], "charge": 0}, "method": {"name": "r²SCAN+U (U = 1.7 eV on Mn) supercell, relaxed in a fixed cell", "program": "dft", "known_error": ""}, "notes": ["It is in a ferromagnetic supercell of 128 atoms that repeats every 12.1 Å.", "In the compound the chemical potential of Sr is at most its element's, and wherever it is lower, the vacancy costs less by as much.", "Only the neutral defect was calculated, though in a crystal with a gap a charged one may cost less.", "An element's sites are numbered in the order in which the structure lists them.", "The remaining notes are on the crystal's structure and ground state.", "In our tests on oxides, the gap in r²SCAN with a U missed measured ones by 0.5 eV on average, and was about as often too wide as too narrow.", "r²SCAN+U can choose the wrong magnetic order, or give one to a crystal that really has none.", "With a U, an order of the d orbitals can distort a crystal far more than it really does."], "caution": "The crystal's structure or ground state is in some doubt; see the notes after the results.", "values": {"formation_energy_with_its_atom_put_in_its_element_eV": 7.82, "element_as": "fcc Sr (space group Fm-3m, ferromagnetic in r²SCAN, unlike the real metal; the moments lower that metal by about 8 meV per Sr atom)", "change_of_net_moment_muB": -2.0}, "structure": {"cell": {"a": 7.629, "b": 7.636, "c": 7.786, "alpha": 104.65, "beta": 105.67, "gamma": 105.36}, "sites": [["Sr", "2i", 0.1648, 0.2639, 0.6536], ["Sr", "2i", 0.2703, 0.6494, 0.1625], ["Sr", "2i", 0.3487, 0.8311, 0.7356], ["Y", "1a", 0, 0, 0], ["Mn", "1h", 0.5, 0.5, 0.5], ["B", "2i", 0.0518, 0.3743, 0.2978], ["B", "2i", 0.2968, 0.0498, 0.3782], ["B", "2i", 0.3793, 0.2985, 0.0398], ["O", "2i", 0.008, 0.819, 0.7219], ["O", "2i", 0.0679, 0.5523, 0.8009], ["O", "2i", 0.183, 0.2779, 0.985], ["O", "2i", 0.2015, 0.9302, 0.4528], ["O", "2i", 0.2345, 0.5003, 0.4315], ["O", "2i", 0.2786, 0.9899, 0.1892], ["O", "2i", 0.4284, 0.2346, 0.4993], ["O", "2i", 0.442, 0.1862, 0.9215], ["O", "2i", 0.4926, 0.5627, 0.7892]], "relaxed_in": "r²SCAN+U (U = 1.7 eV on Mn)", "starting_structure": "a calculated one from the Materials Cloud three-dimensional crystals database, as copied in the data set Massive Atomic Diversity"}, "ground_state": {"method": "r²SCAN+U", "program": "dft", "energy_above_hull_meV_per_atom": 0, "magnetic_order": "ferromagnetic", "kind_of_order_is_decided_in_this_method": false}, "notes_on_the_results": {"notes": ["Of the sites that DFT relaxed, the cheapest is Sr2.", "Relaxing moves the nearest atoms: 9 O by up to 0.29 Å outwards; 3 B by between 0.12 Å inwards and 0.02 Å outwards.", "The crystal's gap in r²SCAN+U is 1.48 eV, and the vacancy leaves no level deep in it, and no free electrons or holes. Its empty levels lie down to about 0.2 eV under the conduction band.", "If Sr's charge in the crystal is +2, as was assumed, its vacancy leaves two holes. A U can hold them on single atoms, so relaxations were started with them on chosen atoms, and with none chosen. In the lowest, they go mainly to 1 Mn at 3.4 Å and 1 Mn at 5.8 Å from the empty site. The moment within those atoms' spheres is 2.7 μB, against 3.4 in the crystal. Of the three starts, two ended in that state. The start on 1 Mn at 5.8 Å and 1 Mn at 5.9 Å ended with them on 1 Mn at 5.8 Å and 1 Mn at 5.9 Å, 0.21 eV higher. No start put a lone hole on a single anion. Other placements may be lower.", "A learned potential (PET-OMat) gave DFT its first guesses. It also pushed the atoms around this vacancy to look for other minima, and the lowest that it reached in that way led DFT to the same energy as another starting structure. Two further starting structures for DFT, on one of the sites, had a new bond between two of the vacancy's anions. Those gave no clearly lower form. Also relaxed: Sr1, 0.04 eV higher (its largest move is O's 0.37 Å); Sr3, 0.05 eV higher (its largest move is O's 0.39 Å).", "The remaining notes are on the crystal's structure and ground state.", "The crystal's relaxation began in space group R-3 with 32 atoms in the primitive cell, and didn't keep that symmetry.", "The magnetic order is undecided, since the lowest states are too close to rank with confidence. The spins lie 7.6 Å or more apart and hardly couple, so they would be paramagnetic at all but the lowest temperatures.", "The gap depends on the order: in r²SCAN+U and on the same k-points, another state, with opposed spins and no net moment, has a gap that is 0.07 eV wider."]}, "run_times": {"this_property": ["The learned potential PET-OMat, relaxations of a supercell with a vacancy (127 atoms, 3 defect positions): 2.8 min on 16 vCPUs (Intel Xeon).", "r²SCAN+U relaxation in a fixed cell, 19 runs (4 k-points, spin-polarised): from 2.9 min (127 atoms, 12 steps) to 10 min (127 atoms, 11 steps) on 16 vCPUs (Intel Xeon), summing to 98 min.", "r²SCAN+U single point, 5 runs (spin-polarised): from 7 s (32 atoms, 16 k-points) to 6.1 min (127 atoms, 12 k-points) on 16 vCPUs (Intel Xeon), summing to 13 min.", "Together these used 30 vCPU-hours.", "Its runs, timed or not, include those on the perfect crystal, but not any shared ones behind its element's energy."]}}